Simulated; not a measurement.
{"formula": "AgBiSCl2", "space_group": "Cmcm", "property": "point defect", "of": {"defect": "Cl on S's site"}, "method": {"name": "r²SCAN supercell at one k-point, searched from several starting structures in PBEsol, corrected for its size, and set against HSE06's band edges", "program": "VASP 6.6.1, with our DFT code for the band edges and the permittivity, and pydefect 0.10.1 for the correction"}, "notes": ["Only the nearest neighbours are listed, so longer bonds may be left out.", "The remaining notes are on the crystal's structure and ground state.", "r²SCAN puts Cu's and Ag's filled d levels too high, so such a compound's gap is typically 1 to 2 eV too narrow, and can close.", "With spin–orbit coupling a gap in r²SCAN is usually too narrow, so it needn't be nearer the real one than the gap without."], "caution": "Some of these results are doubtful; see the notes after them.", "structure": {"cell": {"a": 4.022, "b": 13.846, "c": 8.741}, "sites": [["Ag", "4a", 0, 0, 0], ["Bi", "4c", 0, 0.2911, 0.25], ["S", "4c", 0, 0.9186, 0.25], ["Cl", "8f", 0, 0.3427, 0.5614]], "relaxed_in": "r²SCAN", "starting_structure": "a measured one from the Crystallography Open Database"}, "values": {"host_band_gap_eV": 1.96, "stable_charges": [1, -1], "further_charges_may_be_stable": true, "transition_levels": [{"charges": "+1/-1", "above_valence_band_eV": 1.71, "below_conduction_band_eV": 0.25}], "formation_energy_with_fermi_level_at_valence_band_top_eV": {"+1": -0.77, "-1": 2.65}, "formation_energy_with_fermi_level_in_mid_gap_eV": 0.22, "growth_for_these_energies": {"favours_the_defect": "most", "chemical_potentials_from_elements_at_0_K_eV": {"Cl": -1.28, "S": -0.49}, "in_equilibrium_with": ["elemental Ag", "solid BiCl₃ from our own calculations"]}, "opposite_growth": {"chemical_potentials_from_elements_at_0_K_eV": {"Cl": -1.2, "S": 0.0}, "in_equilibrium_with": ["elemental S", "solid Ag₂Bi₂S₃Cl₂ from the Materials Project"], "adds_to_formation_energy_eV": 0.41}}, "ground_state": {"method": "r²SCAN", "program": "our DFT code", "energy_above_hull_meV_per_atom": 0, "magnetic_order": "none"}, "notes_on_the_results": {"notes": ["Charges from +1 to −1 were calculated, in a supercell of 50 atoms whose images lie 11.3 Å apart. There, at one mean-value k-point, away from Γ, VASP relaxed twelve defect structures with PBEsol, and then, with r²SCAN, the best at each charge that the defect held. A relaxation stops, often at its first step in the second functional, once it is predicted to gain under 4 meV more in the first or 8 meV in the second, and that gain is counted. One that runs out of steps may have up to 50 meV left. The size correction (after Kumagai and Oba) uses a static permittivity taken as 14 to 166 by axis. In our DFT code's perturbation theory with r²SCAN a polar vibration is too near zero in frequency to fix the permittivity, and that vibration is taken as real and very soft.", "Aligned by the mean electrostatic potential, HSE06's valence-band top lies 0.55 eV below r²SCAN's, and its conduction-band bottom 0.13 eV above r²SCAN's, whose gap is 1.28 eV with the supercell's settings. These values leave out spin–orbit coupling, which narrows the ground state's gap by 0.39 eV. Unless it is said below, a deep level stays put while those edges move, so its depth changes by that edge's shift.", "The level (+1/−1) takes more than one electron at once, but there the charge 0 lies 0.01 eV higher with its electron self-trapped (and its self-interaction taken out), so near that a negative U isn't shown.", "At a charge of +1, it has 2 Ag at 2.64 Å and 2 Bi at 2.93 Å, where S had 2 Ag at 2.46 Å and 2 Bi at 2.68 Å. At a charge of −1, it has 2 Ag at 2.57 Å and 1 Bi at 2.73 Å, where S had 2 Ag at 2.46 Å and 2 Bi at 2.68 Å (of which 1 Bi is now 3.84 Å away), and lies 1.2 Å off the site.", "The following capture's numbers are only for information, and aren't settled, since one of its two states is never stable. At a charge of 0 the defect can capture a hole from the valence-band top, which frees 1.72 eV. The atoms then move, by 7.6 amu^½ Å in mass-weighted distance, and give 1.01 eV to phonons, so the emission peaks at 0.71 eV. Of that relaxation, 0.24 eV is the correction for the cell's size, mostly for the ions' polarisation beyond it. The motion and its forces are only those within the cell. By the forces that set off that motion, the phonons' mean energy is 14 meV, and so the Huang–Rhys factor is 72. That makes the band 0.28 eV wide at half its height in the cold, and 0.54 eV at 300 K. The two states' parabolas cross 0.12 eV up, which is the classical barrier to capture without light. Any error in HSE06's gap passes into these energies. This capture is at the level (+1/0), 1.72 eV above the valence-band top and 0.24 eV below the conduction-band bottom. That isn't among the levels above, since the state at a charge of 0 misses being stable by 0.01 eV where it comes nearest. In that state the electron traps itself. 64% of its orbital is on one Bi, with 7% on one Cl nearby. The Bi's bond to S, of 2.67 Å, hardly changes, and its 5 bonds to Cl, of 2.81 to 2.93 Å, change by between −0.06 and +0.50 Å. The Bi moves 0.23 Å relative to those neighbours.", "With the Fermi level at the valence-band top, the formation energy is 0.95 eV at a charge of 0. By these runs that charge is never stable.", "Cl₂ is taken as no richer than at 1000 K and 1 bar, and all else is at 0 K. With the Fermi level less than 0.77 eV above the valence-band top its energy is below zero, so it would form until it had pushed the Fermi level back."], "on_the_method": {"known_error": "This sort of defect wasn't checked systematically, but donors' levels deeper than 0.1 eV were 0.4 eV from measured ones on average, and anion vacancies' 0.6 eV; formation energies were 0.5 eV off for Schottky and Frenkel pairs, nearly all in halides, and a like calculation of neutral oxygen vacancies was 0.8 eV off."}}, "run_times": {"this_property": ["Our DFT code, r²SCAN single point, 2 runs (10 atoms): 8 s (40 k-points) and 18 s (162 k-points) on 4 vCPUs (AMD EPYC).", "Our DFT code, HSE06 single point with band energies (10 atoms, 81 k-points, bands at 2 k-points): 68 s on 16 vCPUs (AMD EPYC).", "Our DFT code, r²SCAN single point with band energies (10 atoms, 96 k-points, bands at 4 k-points): 12 s on 4 vCPUs (Intel Xeon).", "Our DFT code, r²SCAN DFPT Γ-point phonons, permittivity and Born charges with their ground state (10 atoms, 120 k-points, further k-points of its own for the field's response): 61 s on 16 vCPUs (AMD EPYC).", "Our DFT code, r²SCAN DFPT Γ-point phonons with their ground state (10 atoms, 400 k-points): 73 s on 16 vCPUs (AMD EPYC).", "pydefect, finite-size charge corrections, 15 runs: 2 to 4 s each on 4 vCPUs, summing to 42 s.", "Its runs, timed or not, include those on the perfect crystal, and any on an element, but not those behind its hull of competing phases."]}}